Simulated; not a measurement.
{"title": "InCH₃(g) → InCH₃*, on H-covered AlN(0001)-2×2 with N adatoms", "sort": "adsorption of a growth species", "process": "epitaxy on AlN from the vapour, or its doping, pretreatment or contamination", "equation": "InCH₃(g) → InCH₃*", "surface": "H-covered AlN(0001)-2×2 with N adatoms: the face that ends in Al, with one adatom over a hollow and one rest atom in each 2×2 unit. Each dangling bond bears H. In the equation, * marks a group on the surface.", "molecules": ["monomethylindium"], "series": [{"series": "adsorption of a growth species, as the reaction changes (crystal: AlN; face: (0001)-2×2 with N adatoms; cover: H)", "what_changes": "the reaction", "here": "InCH₃(g) → InCH₃*"}, {"series": "adsorption of a growth species, as the crystal changes (reaction: InCH₃(g) → InCH₃*; face: (0001)-2×2 with N adatoms; cover: H)", "what_changes": "the crystal", "here": "AlN"}, {"series": "adsorption of a growth species, as the face changes (reaction: InCH₃(g) → InCH₃*; crystal: AlN; cover: H)", "what_changes": "the face", "here": "(0001)-2×2 with N adatoms"}], "method": {"slab": "The slab has 8 atomic layers, and was built at the bulk's r²SCAN+rVV10 lattice constants. Its lowest two layers are held, as is the underside's ending of H on three dangling bonds in four and BF₃ on the fourth. The top's reconstruction and cover were chosen, and weren't tested against others. For this record DFT relaxed all but the 45 held atoms of the slab's 126 (Al₄₈B₃N₅₁H₁₅F₉), in a periodic cell of 10.75 by 10.75 Å at 120° (1.00 nm²) that is 27.5 Å high.", "dft": "Plane-wave PAW DFT in our DFT code, with a cutoff of 570 eV (around which the plane waves fade out), a 2×2 mesh of k-points shifted from Γ by 0.5 and 0.5 of a step, Gaussian smearing of 0.02 eV and a dipole correction. Each gas is one molecule in a box, at the same cutoff. Structures were converged on r²SCAN+rVV10's own forces, to 0.03 eV/Å unless a doubt says otherwise, by our optimiser, in which a learned potential only chooses the next point. Each energy is then a single point with a search for lower electronic states, magnetic ones included. The values in HSE06-D3(BJ), rev-vdW-DF2, RPBE and ωB97M-V are such single points on r²SCAN+rVV10's structures, and not those methods' own minima or saddles. RPBE has no dispersion term, so can put a state that dispersion binds, as it does a large adsorbed molecule, far too high.", "search": "Where a state's sites or forms were searched, that was done with the potential PET-MAD (PET-MAD-S 1.6, learned from r²SCAN without spin), with D3(BJ) added. DFT relaxed the lowest few, and its lowest is given, passing over any that were seen to have split or swapped atoms. A lower form may exist.", "warnings": "The optimiser's points go through the program's interface for dynamics, which can warn of a trajectory's energy whenever the search jumps to an unrelated structure. A real change of electronic state at a given structure shows against its single point, and is then listed as a doubt."}, "known_errors": ["This sort of step hasn't been checked against measurements. Where 17 of our saddles' energies from the gas were set against experiments, mostly for small molecules on silicon and metals, r²SCAN+rVV10 was off by 0.38 eV on average (70% of their mean size), and too low in 16. On the same structures the error was 0.30 eV (55%) in rev-vdW-DF2, 0.28 eV (51%) in RPBE.", "On our structures, mostly of non-metals, VASP's single points repeated 133 of r²SCAN+rVV10's barriers to 0.008 eV on average (1% of their mean size), and 159 reaction energies to 0.012 eV (1%). A finer k-mesh moved such values by under 0.01 eV on average (under 1%), and by 0.17 eV at most.", "Energies are electronic ones, extrapolated to no smearing, with no zero-point, thermal or entropy terms and no spin–orbit coupling. They hold for this slab and coverage, and the slab's size wasn't varied for this case."], "doubts": ["Some of these results are doubtful; see the notes after them."], "values": [{"quantity": "adsorption energy", "definition": "The energy with the molecule in the lowest place that was found, less that of the surface and the molecule apart, so it's negative where it binds. No path from the gas was calculated. Forms in which it takes a covering atom from the surface, which can lie lower, were passed over.", "eV": {"r²SCAN+rVV10": -1.52, "HSE06-D3(BJ)": -1.66, "rev-vdW-DF2": -1.22, "RPBE": -0.7, "ωB97M-V": -1.47}, "agreement": "The slab's 4 methods with dispersion agree on the sign, and span 0.44 eV, or 29% of r²SCAN+rVV10's value. RPBE, without dispersion, has the same sign as r²SCAN+rVV10."}], "states": {"about": "All of these are r²SCAN+rVV10's, unless a key names another method. An atom's number is its place in the cell, and a bonded neighbour is any atom within about 1.3 times the sum of the covalent radii, which at a saddle can be a mere contact. A slab's gap and edges are those of the whole thin slab at its k-points, surface states and underside included, so they aren't the material's own. Those points omit Γ, so they can overstate even the slab's gap, and serve only to compare states. Where a molecule has no bound empty level, its LUMO is a state of its box. The dipole is the whole cell's, and is positive where its positive end is on top.", "each": [{"state": "the surface", "formula": "Al₄₈B₃N₅₁H₁₅F₉", "forms_relaxed_by_dft": 1, "gap_eV": {"r²SCAN+rVV10": 4.36, "HSE06-D3(BJ)": 5.11}, "band_edges_from_the_vacuum_eV": {"r²SCAN+rVV10": {"highest_filled": -6.33, "lowest_empty": -1.97}, "HSE06-D3(BJ)": {"highest_filled": -6.86, "lowest_empty": -1.75}}, "dipole_e_Å": 1.11}, {"state": "InCH₃ in the gas", "formula": "InCH₃", "bonded_neighbours_Å": {"In1": "C2 2.23", "C2": "H4 1.09, H5 1.09, H3 1.09, In1 2.23"}, "bader_charges_e": {"In1": 0.51, "C2": -0.44}, "homo_lumo_gap_eV": {"r²SCAN+rVV10": 2.76, "HSE06-D3(BJ)": 3.22}}, {"state": "InCH₃ on the surface", "formula": "Al₄₈InB₃CH₁₈N₅₁F₉", "forms_relaxed_by_dft": 6, "bonded_neighbours_Å": {"In127": "C128 2.16, N119 2.24, Al7 2.63", "C128": "H131 1.09, H130 1.09, H129 1.09, In127 2.16"}, "bader_charges_e": {"In127": 0.39, "C128": -0.37}, "gap_eV": {"r²SCAN+rVV10": 3.05, "HSE06-D3(BJ)": 3.6}, "band_edges_from_the_vacuum_eV": {"r²SCAN+rVV10": {"highest_filled": -5.08, "lowest_empty": -2.03}, "HSE06-D3(BJ)": {"highest_filled": -5.39, "lowest_empty": -1.8}}, "dipole_e_Å": 1.05, "positions_Å": "Al7 0.80 4.66 16.11; N119 3.34 4.66 17.61; In127 1.38 4.69 18.68; C128 1.89 4.70 20.78; H129 2.14 3.68 21.09; H130 2.76 5.34 20.94; H131 1.07 5.05 21.40"}]}, "notes_on_the_results": {"doubts": ["With the molecule on it, the slab's own Al7–N119 parted, so the adsorption energy includes that opening."]}, "run_times": ["relaxations with the learned potential PET-MAD and D3(BJ) (131 atoms): 182 s on 8 vCPUs (AMD EPYC).", "r²SCAN+rVV10 relaxation in our DFT code, with the learned potential PET-MAD choosing the steps, 7 runs (126 to 131 atoms): 87 to 1,404 s each on 16 vCPUs (AMD EPYC, AMD EPYC 9755, Intel Xeon).", "r²SCAN+rVV10 single point in our DFT code, with a search for lower electronic states, 7 runs (126 to 131 atoms): 110 to 339 s each on 16 vCPUs (AMD EPYC, Intel Xeon).", "rev-vdW-DF2 single point in our DFT code, with a search for lower electronic states, 2 runs (126 to 131 atoms): 109 to 159 s each on 16 vCPUs (AMD EPYC 9755, Intel Xeon).", "RPBE single point in our DFT code, with a search for lower electronic states, 2 runs (126 to 131 atoms): 91 to 119 s each on 16 vCPUs (Intel Xeon).", "HSE06-D3(BJ) single point in our DFT code, with a search for lower electronic states, 2 runs (126 to 131 atoms): 817 to 833 s each on 16 vCPUs (Intel Xeon).", "ωB97M-V single point in our DFT code, with a search for lower electronic states, 2 runs (126 to 131 atoms): 1,478 to 4,133 s each on 16 vCPUs (AMD EPYC, Intel Xeon).", "r²SCAN+rVV10 relaxation of a molecule in our DFT code, with the learned potential PET-MAD choosing the steps (5 atoms): 23 s on 8 vCPUs (AMD EPYC).", "r²SCAN+rVV10 single point of a molecule in our DFT code, with a search for lower electronic states (5 atoms): 34 s on 8 vCPUs (AMD EPYC).", "rev-vdW-DF2 single point of a molecule in our DFT code, with a search for lower electronic states (5 atoms): 37 s on 8 vCPUs (Intel Xeon).", "RPBE single point of a molecule in our DFT code, with a search for lower electronic states (5 atoms): 22 s on 8 vCPUs (Intel Xeon).", "HSE06-D3(BJ) single point of a molecule in our DFT code, with a search for lower electronic states (5 atoms): 44 s on 8 vCPUs (Intel Xeon).", "ωB97M-V single point of a molecule in our DFT code, with a search for lower electronic states (5 atoms): 108 s on 8 vCPUs (Intel Xeon)."]}